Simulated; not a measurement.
{"formula": "InAl3As4", "space_group": "P-43m", "property": "a dopant's or impurity's charge states, levels and formation energy", "of": {"defect": "Sc on In's site"}, "series": ["Guests on In's site in InAl3As4 (P-43m)", "Sc on In's site in different crystals"], "results": {"r²SCAN": {"method": {"name": "r²SCAN supercell at one k-point, searched from several starting structures in PBEsol, corrected for its size, and set against HSE06's band edges, with the energies of the states that are stable or nearly so from a larger supercell of 96 atoms", "program": "VASP 6.6.1 for the supercells and the alignment of the band edges, and our DFT code for the host's permittivities, gap in HSE06 and competing phases, with our own scripts for the search, the relaxations and the size correction", "known_error": "As it's run here, against 16 measured levels of s and p elements on a site (12 in Si or Ge), this method was 0.09 eV off on average, or 7% of the gap (34% at worst), where guessing mid-gap is 31% off. That passed our mark. It gave no value for 2 more. The tests of the method as it's run here weren't blind: the calculation, and our rules for which values count, were refined after results on those cases had been seen, though nothing was fitted to them. Formation energies were checked only for 8 interstitial 3d metals in Si, and were 0.43 eV (16%) from measured ones on average, and mostly too low.", "formation_energies": "They are VASP's, all lowered by 0.03 eV, which is our DFT code's difference from it on single points at a charge of 0, each with its own elements. That is because VASP's PAW files here are lighter."}, "values": {"host_band_gap_in_HSE06_eV": 2.15, "stable_charges": [0], "transition_levels": [], "formation_energy_with_fermi_level_at_valence_band_top_eV": {"0": 1.42, "-1": 3.81, "-2": 6.58}, "formation_energy_with_fermi_level_in_mid_gap_eV": 1.42, "growth_for_these_energies": {"favours_the_defect": "most", "chemical_potentials_from_elements_at_0_K_eV": {"Sc": -3.19, "In": -0.78}, "in_equilibrium_with": ["the phases into which the crystal would decompose, in its place", "solid InAs from the Materials Project", "solid ScAs from the Materials Project"]}}, "bader_charges": {"method": "Bader's partition of r²SCAN's density in our DFT code, on VASP's structures and spins, in units of e. They are usually much smaller than formal charges.", "by_the_cell's_charge": {"0": {"guest": 1.69, "atom_that_it_replaces": 0.83, "nearest_neighbours": [{"element": "As", "count": 4, "mean_charge": -1.99, "in_the_perfect_crystal": -1.78}]}}}, "second_code": {"method": "Our DFT code repeated the stable states in r²SCAN as single points on VASP's structures and spins, with its own PAW files and its own energies of the elements. It then searched each for a lower electronic state, with the spin free and the atoms held. The structures, the band edges, any change in a larger supercell and any hydrogen-like estimate are taken from the first calculation, so those aren't checked.", "formation_energy_from_the_elements_in_mid_gap": {"VASP_eV": -0.97, "dft_eV": -0.99, "difference_as_percent": -2.6}, "search_by_charge": {"0": "It found no state more than 0.05 eV lower."}}}, "HSE06": {"method": {"name": "HSE06 supercell at one k-point, with the atoms relaxed from where r²SCAN left them after a search in PBEsol, and corrected for its size, with r²SCAN's changes of energy in a larger supercell of 96 atoms", "program": "Our DFT code, after the semilocal runs in VASP 6.6.1, with our own scripts for the search, the relaxations and the size correction", "known_error": "As it's run here, against 18 measured levels of s and p elements on a site (13 in Si or Ge), this method was 0.08 eV off on average, or 9% of the gap (36% at worst), and mostly too high, where guessing mid-gap is 32% off. That passed our mark. The tests of the method as it's run here weren't blind: the calculation, and our rules for which values count, were refined after results on those cases had been seen, though nothing was fitted to them."}, "values": {"host_band_gap_eV": 2.15, "stable_charges": [0], "transition_levels": []}}, "DD-RSH-CAM": {"method": {"name": "DD-RSH-CAM supercell at one k-point, with the atoms relaxed from where r²SCAN left them after a search in PBEsol, and corrected for its size, with r²SCAN's changes of energy in a larger supercell of 96 atoms", "program": "Our DFT code, after the semilocal runs in VASP 6.6.1, with our own scripts for the search, the relaxations and the size correction", "known_error": "As it's run here, against 16 measured levels of s and p elements on a site (13 in Si or Ge), this method was 0.10 eV off on average, or 10% of the gap (42% at worst), and mostly too high, where guessing mid-gap is 31% off. That passed our mark. It gave no value for 2 more. The tests of the method as it's run here weren't blind: the calculation, and our rules for which values count, were refined after results on those cases had been seen, though nothing was fitted to them."}, "values": {"host_band_gap_eV": 2.26, "stable_charges": [0], "transition_levels": []}}}, "agreement": "The functionals r²SCAN, HSE06 and DD-RSH-CAM agree that this defect stays neutral, with no donor or acceptor level. These results aren't independent: the hybrids start from r²SCAN's structures and spins, or from each other's, and try no other charge, and r²SCAN takes HSE06's band edges.", "formation_energy_from_the_elements_in_mid_gap": {"about": "The guest comes from its element at 0 K, and any atom that it replaces returns to its own, so no compound limits their chemical potentials. The Fermi level is in the middle of HSE06's gap, and each method has its own lowest charge there. The elements have r²SCAN's structures and magnetic orders in each method, but for weak moments and moves worth under 0.05 eV, and any change that r²SCAN found in a larger supercell is added in each. Unless it's noted otherwise, the r²SCAN and rev-vdW-DF2 values are VASP's, shifted by our DFT code's difference from it on single points in r²SCAN. The HSE06 value comes from the same code and supercells as its levels, with no dispersion forces. The rev-vdW-DF2 value comes from single points in VASP on r²SCAN's structures and spins, at each charge within 0.5 eV of the lowest in r²SCAN. HSE06's and rev-vdW-DF2's formation energies haven't been checked against measurements. HSE06's value rests on elemental Sc, and a hybrid is poorly suited to a metal with partly filled d bands.", "r²SCAN": {"program": "VASP, shifted towards our DFT code", "charge": 0, "energy_eV": -0.99}, "HSE06": {"program": "our DFT code", "charge": 0, "energy_eV": -1.04, "by_charge_with_fermi_level_at_valence_band_top_eV": {"0": -1.04}}, "rev-vdW-DF2": {"program": "VASP, shifted towards our DFT code", "charge": 0, "energy_eV": -0.93}, "agreement": {"on_the_sign": "they agree", "spread_eV": 0.11, "spread_as_percent_of_the_mean_size": 11}}, "explaining_quantities": {"about": "These are for the first supercell, and the charges that came out stable, except those whose energy is only an estimate. Each functional relaxes from the last one's structure, and stops once it's predicted to gain under 8 meV more (16 in r²SCAN, after its first step), so distances may be a few hundredths of an Å off its own minimum, or still the last one's. One k-point can split bonds that should be equal, by as much as 6% for a soft centre in a narrow gap, and so a splitting of that size doesn't show a real distortion. A guest's move off its site may be false too. Orbitals are Kohn–Sham ones at the supercell's one k-point, which misses the band edges, and count from that functional's own valence-band top with no correction for the cell's charge, so they aren't transition levels. The nearest atoms needn't all be bonded.", "host_band_edges_on_r²SCAN's_structure_with_the_mean_potentials_aligned": {"r²SCAN": {"valence_band_top_eV": 0.0, "conduction_band_bottom_eV": 1.87}, "HSE06": {"valence_band_top_eV": -0.21, "conduction_band_bottom_eV": 1.94}}, "host_static_permittivity_in_r²SCAN_principal_values": [11.2, 11.2, 11.2], "r²SCAN": {"moments_and_shares": "within VASP's atomic spheres", "nearest_atoms_of_the_replaced_atom_Å": {"As": [2.61, 2.61, 2.61, 2.61]}, "by_charge": {"0": {"nearest_atoms_Å": {"As": [2.61, 2.61, 2.61, 2.62]}, "guest_off_its_site_Å": 0.01, "largest_move_of_a_host_atom_Å": 0.01, "the_cell's_moment_μB": 0, "highest_filled_orbital": {"eV": -0.46, "percent_on_the_guest": 4}, "lowest_empty_orbital": {"eV": 2.14, "percent_on_the_guest": 50}}}}, "HSE06": {"moments_and_shares": "Hirshfeld's and Voronoi's, in our DFT code", "nearest_atoms_of_the_replaced_atom_Å": {"As": [2.6, 2.6, 2.6, 2.6]}, "by_charge": {"0": {"nearest_atoms_Å": {"As": [2.6, 2.6, 2.6, 2.61]}, "guest_off_its_site_Å": 0.01, "largest_move_of_a_host_atom_Å": 0.01, "the_cell's_moment_μB": 0, "highest_filled_orbital": {"eV": -0.51, "percent_on_the_guest": 2}, "lowest_empty_orbital": {"eV": 2.47, "percent_on_the_guest": 15}}}}, "DD-RSH-CAM": {"moments_and_shares": "Hirshfeld's and Voronoi's, in our DFT code", "nearest_atoms_of_the_replaced_atom_Å": {"As": [2.61, 2.61, 2.61, 2.61]}, "by_charge": {"0": {"no_atom_moved_in_this_functional": true, "nearest_atoms_Å": {"As": [2.61, 2.61, 2.61, 2.62]}, "guest_off_its_site_Å": 0.01, "largest_move_of_a_host_atom_Å": 0.01, "the_cell's_moment_μB": 0, "highest_filled_orbital": {"eV": -0.5, "percent_on_the_guest": 2}, "lowest_empty_orbital": {"eV": 2.58, "percent_on_the_guest": 12}}}}}, "structure": {"host": {"relaxed_in": "r²SCAN", "relaxed_by": "our DFT code", "cell": {"a": 5.781}, "sites": [["In", "1a", 0, 0, 0], ["Al", "3c", 0, 0.5, 0.5], ["As", "4e", 0.2605, 0.2605, 0.2605]], "starting_structure": "an ordered model of a disordered alloy, made by putting other elements into a structure from the Materials Project or the Crystallography Open Database and relaxing it with the learned potential PET-OMat"}, "defect_in_r²SCAN": {"supercell_vectors_Å": [[-5.781, -5.781, 5.781], [-5.781, 5.781, 5.781], [-5.781, 0.0, -11.561]], "the_16_nearest_atoms_from_the_guest_by_charge_Å": {"0": [["As", 1.52, 1.5, 1.51], ["As", -1.51, 1.5, -1.52], ["As", -1.5, -1.52, 1.5], ["As", 1.51, -1.52, -1.51], ["Al", 0.01, 2.89, 2.89], ["Al", -2.89, -0.01, 2.89], ["Al", -2.89, 2.89, -0.01], ["Al", 0.0, 2.89, -2.9], ["Al", 2.9, 2.89, 0.0], ["Al", 2.9, 0.0, 2.89], ["Al", -2.89, 0.0, -2.9], ["Al", -2.89, -2.91, 0.0], ["Al", 2.9, -0.01, -2.9], ["Al", 0.0, -2.91, 2.89], ["Al", 2.89, -2.9, -0.01], ["Al", 0.0, -2.9, -2.9]]}}}, "notes": {"on all the methods": ["Charges from +2 to −2 were calculated, in a supercell of 48 atoms whose images lie 10.0 Å apart. There, at one mean-value k-point, away from Γ, VASP relaxed 26 defect structures with PBEsol, and then, with r²SCAN, the best at each charge that the defect held. A relaxation stops, often at its first step in the second functional, once it is predicted to gain under 4 meV more in the first or 8 meV in the second (16 after its first step), and that gain is counted. One that runs out of steps may have up to 50 meV left. The size correction (after Kumagai and Oba) uses a static permittivity of 11.2. Of the structures in PBEsol, 8 began from random distortions, at charges of 0 and −1. Where PBEsol left other forms near the best there, the lowest few were relaxed in r²SCAN too. That stage found no clearly lower state that is counted.", "An electron that might trap itself beside it wasn't sought.", "Only the nearest neighbours are listed, so longer bonds may be left out.", "Every value leaves out spin–orbit coupling, which in r²SCAN narrows the host's gap by 0.10 eV (5%).", "The host was relaxed with its symmetry kept. On a coarser k-mesh that both codes took, VASP's gap with the supercell's PAW files differs from our DFT code's in HSE06 by +0.001 eV (+0.0%), and in DD-RSH-CAM by +0.015 eV (+0.7%).", "DD-RSH-CAM's share of exact exchange comes from the electronic permittivity in r²SCAN, and wasn't made self-consistent. Fitted to the screening in the random-phase approximation on r²SCAN's bands, its inverse range is 1.19 Å⁻¹.", "The search can still miss a lower structure. In 91 settled defects of a random sample, twelve further random starting structures at each charge that they held lowered the least energy at some Fermi level by over 0.1 eV in 11, in r²SCAN's first supercell. The median of those falls was 0.4 eV (17% of the gap), and the largest 1.9 eV. Counting unstable charges too, 27 of 424 states fell by over 0.1 eV. This record's values include no such further random structures.", "To scale any error here, 0.1 eV is 4.6% of this crystal's gap in HSE06. The tests and other runs of ours that the methods' notes cite mostly used earlier builds of the programs."], "on r²SCAN": ["Aligned by the mean electrostatic potential, HSE06's valence-band top lies 0.21 eV below r²SCAN's, and its conduction-band bottom 0.07 eV above r²SCAN's, whose gap is 1.87 eV with the supercell's settings. Unless it is said below, a deep level stays put while those edges move, so its depth changes by that edge's shift.", "With r²SCAN, VASP also relaxed the states that are stable or nearly so in a larger supercell, of 96 atoms whose images lie 14.2 Å apart, and corrected them likewise. That changed their energies by −0.01 eV at 0 and −0.06 eV at −1. The results include those changes, while the structures are the first cell's. Any other charge takes the change of the nearest one that was repeated. Counting from the valence-band top, the first cell alone gave no level in the gap.", "The defect is neutral at every Fermi level, with no level in the gap. No negative state was found to be stable in the gap (though the crossing (0/−1) lies only 0.23 eV inside the conduction band).", "At a charge of 0, it has 4 As at 2.61 Å, where In had 4 As at 2.61 Å.", "These energies put the crystal 11 meV per atom above its competing phases of other formulas, which is within the functional's error, so it is taken as level with them, which narrows the chemical potentials' range or fixes them.", "Where Sc has a partly filled d or f shell, its levels are less sure, since r²SCAN misplaces such a shell.", "With the Fermi level at the valence-band top, the formation energy is 3.31 eV at a charge of +2. By these runs that charge is never stable, and in a larger cell the defect may not keep it.", "At a charge of −2, where it isn't stable, the last carriers may be the band's own, which only so small a cell holds near the defect.", "The chemical potentials rest on energies at 0 K in r²SCAN, by our DFT code, of the elements, the host and any competing phases, each relaxed within its symmetry and searched for lower magnetic states in small cells. Those phases were picked from lists of known and predicted crystals by earlier calculations and learned potentials' estimates, so one may have been missed. Unmeasured cells that seem to be only the host with a little of the guest weren't counted.", "The formation energy depends only on the difference between the two chemical potentials, and other pairs may give the same."], "on HSE06": ["Our DFT code then relaxed the perfect cell and four of the defect's structures in HSE06, on the same lattice. The perfect cell's atoms moved by up to 0.01 Å, which gained 0.00 eV, and the defect's structures were given the same moves beforehand. The valence-band top and the gap of 2.15 eV are HSE06's by our DFT code for the crystal's own cell, whose atoms were relaxed likewise, but on a k-mesh and with its symmetry kept. That hardly changed the gap.", "At each structure's end our DFT code searched for a lower electronic state, with the net spin free. The atoms were held in that search, so it can miss a state that is lower only once they have moved. For the states that count it found none more than 0.03 eV lower.", "With r²SCAN, VASP also relaxed the states that are stable or nearly so in a larger supercell, of 96 atoms whose images lie 14.2 Å apart, and corrected them likewise. That changed their energies by −0.01 eV at 0 and −0.06 eV at −1. HSE06 wasn't run in that cell, and its energies at those charges are given the same changes. Any other charge takes the change of the nearest one that was repeated.", "The defect is neutral at every Fermi level, with no level found in the gap. No positive state was found to be stable in the gap. No negative state was found to be stable in the gap (though the crossing (0/−1) lies only 0.22 eV inside the conduction band).", "Counting from the valence-band top, the study from r²SCAN's energies, in the same gap, has no level in the gap.", "At a charge of 0, it has 4 As at 2.60 Å, where In had 4 As at 2.60 Å.", "The defect's own relaxation in HSE06 gained 0.08 eV at +2, 0.00 eV at 0, 0.01 eV at −1 and 0.01 eV at −2.", "Where Sc has a partly filled d or f shell, its levels are less sure, since its starting structures and spins come from semilocal functionals, and a hybrid too can misplace such a shell."], "on DD-RSH-CAM": ["Our DFT code then relaxed the perfect cell and four of the defect's structures in DD-RSH-CAM, on the same lattice. The perfect cell's atoms hardly moved. The valence-band top and the gap of 2.26 eV are DD-RSH-CAM's by our DFT code for the crystal's own cell, whose atoms were relaxed likewise, but on a k-mesh and with its symmetry kept. That hardly changed the gap. DD-RSH-CAM's share of exact exchange falls from 100% at short range to 11% at long range, which is the inverse of the crystal's electronic permittivity, and is half way between at 0.4 Å.", "At each structure's end our DFT code searched for a lower electronic state, with the net spin free. The atoms were held in that search, so it can miss a state that is lower only once they have moved. For the states that count it found none more than 0.03 eV lower.", "With r²SCAN, VASP also relaxed the states that are stable or nearly so in a larger supercell, of 96 atoms whose images lie 14.2 Å apart, and corrected them likewise. That changed their energies by −0.01 eV at 0 and −0.06 eV at −1. DD-RSH-CAM wasn't run in that cell, and its energies at those charges are given the same changes. Any other charge takes the change of the nearest one that was repeated.", "The defect is neutral at every Fermi level, with no level found in the gap. No positive state was found to be stable in the gap. No negative state was found to be stable in the gap (though the crossing (0/−1) lies only 0.14 eV inside the conduction band).", "Counting from the valence-band top, the study from r²SCAN's energies, in HSE06's gap of 2.2 eV, has no level in the gap.", "At a charge of 0, it has 4 As at 2.61 Å, where In had 4 As at 2.61 Å.", "The defect's own relaxation in DD-RSH-CAM gained 0.05 eV at +2, 0.00 eV at 0, 0.00 eV at −1 and 0.00 eV at −2.", "Where Sc has a partly filled d or f shell, its levels are less sure, since its starting structures and spins come from semilocal functionals, and a hybrid too can misplace such a shell."]}, "run_times": ["HSE06 single point, with a search for lower states, in our DFT code (48 atoms): 124 s on 8 vCPUs (AMD EPYC).", "HSE06 relaxation, with a search for lower states, in our DFT code, 5 runs (48 atoms): 80 to 523 s each on 8 vCPUs (AMD EPYC, Intel Xeon).", "HSE06 band edges of the host in our DFT code, 2 runs (8 atoms): 7 to 12 s each on 16 vCPUs (AMD EPYC).", "HSE06 relaxation of the host's own cell in our DFT code (8 atoms): 13 s on 8 vCPUs (AMD EPYC).", "DD-RSH-CAM single point, with a search for lower states, in our DFT code (48 atoms): 121 s on 8 vCPUs (AMD EPYC).", "DD-RSH-CAM relaxation, with a search for lower states, in our DFT code, 5 runs (48 atoms): 56 to 1,240 s each on 8 vCPUs (AMD EPYC, Intel Xeon).", "DD-RSH-CAM band edges of the host in our DFT code, 2 runs (8 atoms): 8 to 15 s each on 16 vCPUs (AMD EPYC).", "DD-RSH-CAM relaxation of the host's own cell in our DFT code (8 atoms): 19 s on 8 vCPUs (AMD EPYC).", "HSE06 single point of a reference in our DFT code, 2 runs (1 to 2 atoms): 15 to 18 s each on 8 vCPUs (AMD EPYC).", "r²SCAN single point, with a search for lower states, in our DFT code, 2 runs (48 atoms): 37 to 42 s each on 8 vCPUs (AMD EPYC, Intel Xeon).", "r²SCAN single point of a reference in our DFT code, 2 runs (1 to 2 atoms): 3 to 13 s each on 8 vCPUs (AMD EPYC)."]}